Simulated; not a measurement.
{"formula": "ZnAlF5·2H2O", "space_group": "Imma", "property": "large polarons", "method": {"name": "r²SCAN, by Fröhlich's model and Feynman's solution of it, from the band masses, the Born charges and the vibrations at Γ", "program": "dft", "known_error": "In our tests on six simple semiconductors and halides, the electrons' coupling lay within 20% of the value that follows from measurements in five (listed by Devreese, arXiv:cond-mat/0004497) and was half of it in CuCl (whose measured phonon we took from memory), and holes, edges of d or f bands and compounds of Pb, Bi or Po weren't tested."}, "notes": ["Masses are in electron masses, at the polar phonons' energy from each band edge, and α is the Fröhlich coupling. The model leaves out short-range forces, which can trap a carrier whatever its α.", "Here k is in the reciprocal vectors of the cell that is given.", "The remaining notes are on the crystal's structure and ground state.", "The gap in r²SCAN is typically 20 to 30% too narrow, by our tests."], "caution": "Some of these results are doubtful; see the notes after them.", "values": {"electron_frohlich_coupling": 4.06, "electron_polaron_binding_meV": 239, "electron_polaron_mass_m_e": 1.4, "hole_frohlich_coupling": 13.6, "hole_polaron_binding_meV": null, "hole_polaron_mass_m_e": null, "mean_longitudinal_polar_phonon_meV": 56}, "structure": {"cell": {"a": 7.183, "b": 10.399, "c": 6.44}, "sites": [["Zn", "4a", 0, 0, 0], ["Al", "4c", 0.25, 0.25, 0.25], ["O", "8h", 0, 0.0687, 0.7067], ["H", "16j", 0.1082, 0.0905, 0.6231], ["F", "4e", 0, 0.25, 0.3131], ["F", "16j", 0.2131, 0.1277, 0.0571]], "relaxed_in": "r²SCAN", "starting_structure": "a calculated one from the Materials Project"}, "ground_state": {"method": "r²SCAN", "program": "dft", "energy_above_hull_meV_per_atom": 0, "magnetic_order": "none"}, "notes_on_the_results": {"notes": ["ε∞ is 2.10 and ε₀ is 7.15, and 1/ε∞ − 1/ε₀, as a mean over directions, is 0.331. The longitudinal polar modes that screen most lie between 23 and 89 meV. One mean stands for them only roughly.", "Electrons, at Γ: the conductivity mass is 0.53, and α uses ⟨√m⟩² = 0.53. Summed over the polar modes, α is 4.06, and with a mean phonon of 56 meV the length √(ħ/2mω) is 11.3 Å. The polaron is bound by 239 meV, and its mass is 1.4.", "Holes, at a point near k = (0, 0, 0.53): the conductivity mass is 4.9, and α uses ⟨√m⟩² = 6.5. Summed over the polar modes, α is 13.60, and with a mean phonon of 57 meV the length √(ħ/2mω) is 3.2 Å. The polaron is bound by 1290 meV, and its mass is 9400. With the band's anisotropy, the coupling is taken to add to the polaron's mass as α = 18.35 would in a round band. By direction and band, the masses run from about 2.7 to 47 or more, so one mass stands for them only roughly. The polaron's binding and mass count as no value, since so strongly coupled a carrier may well trap itself and hop, which a large polaron's model doesn't describe."]}, "run_times": {"this_property": ["r²SCAN DFPT Γ-point phonons, permittivity and Born charges with their ground state (26 atoms, 48 k-points, further k-points of its own for the field's response): 42 s on 16 vCPUs (AMD EPYC).", "r²SCAN single point with band energies, 2 runs (26 atoms, 48 k-points): 9 s (bands at 106 k-points) and 10 s (bands at 56 k-points) on 16 vCPUs (AMD EPYC).", "Together these used 16 vCPU-minutes."]}}